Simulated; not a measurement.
{"formula": "PbTi2O6", "space_group": "C2/m", "property": "surface energy and band edges", "of": {"face": "(0 0 1)", "terminations": ["O, with Pb at 0.64 Å beneath it as cut", "O, with Ti at 0.47 Å beneath it as cut"]}, "method": {"name": "r²SCAN on a slab, with HSE06 for the band edges that are marked so", "program": "dft", "known_error": "In our tests on ten faces, ionisation energies were on average 0.4 eV off in HSE06 and 0.8 in r²SCAN, and up to 1.1 and 1.7 too low (MgO), and seven faces' affinities 0.3 and 0.4 eV off on average, and up to 0.9 and 1.2; the surface energy is untested."}, "notes": ["The band edges are the crystal's own, and leave out the face's states in the gap, which either side may hold.", "The cut breaks 5.6 Pb–O (2.13 Å) and 5.6 Ti–O (1.90 Å) bonds per nm², for the two new faces together.", "The slab's two sides differ, so its energy and stress are their means, and any pair of numbers is in the order of the terminations.", "The slab is bare and stoichiometric. A learned potential (PET-OMat) chose its cut and starting positions, from which r²SCAN relaxed it, with its middle held. A reconstruction may have been missed.", "The remaining notes are on the crystal's structure and ground state.", "The gap in r²SCAN is typically 20 to 30% too narrow, by our tests."], "structure": {"cell": {"a": 9.827, "b": 3.657, "c": 6.711, "beta": 115.84}, "sites": [["Pb", "2a", 0, 0, 0], ["Ti", "4i", 0.177, 0, 0.6155], ["O", "4i", 0.0156, 0, 0.6932], ["O", "4i", 0.2899, 0, 0.4145], ["O", "4i", 0.3484, 0, 0.8946]], "relaxed_in": "r²SCAN", "starting_structure": "a calculated one, made by putting other elements into a structure from the Materials Project or the Crystallography Open Database and relaxing it with the learned potential PET-OMat", "slab": {"atoms": 36, "thickness_A": 24.2, "surface_cell": {"a": 3.66, "b": 5.24, "gamma": 110.4}}}, "values": {"mean_surface_energy_J_per_m2": 1.03, "ionisation_energy_eV": [7.33, 7.49], "electron_affinity_eV": [5.93, 6.09], "ionisation_energy_hse06_eV": [7.91, 8.14], "electron_affinity_hse06_eV": [5.68, 5.92], "empty_surface_states_below_conduction_bottom_eV": 0.56, "mean_tensile_surface_stress_averaged_over_directions_N_per_m": 1.5, "outer_atoms_move_out_from_slab_middle_A": [{"O": 0.24}, {"O": 0.0}]}, "ground_state": {"method": "r²SCAN", "program": "dft", "energy_above_hull_meV_per_atom": 17, "magnetic_order": "none"}, "notes_on_the_results": {"notes": ["The values leave out spin–orbit coupling, which takes the crystal's gap from 1.40 to 1.42 eV, and can move both band edges."]}, "run_times": {"this_property": ["The learned potential PET-OMat, first guess at the structure, which DFT may not use (9 atoms): 8 s on 4 vCPUs (Intel Xeon).", "The learned potential PET-OMat, screening and relaxations of candidate slabs, 3 runs (at most 128 atoms): from 55 s (1 face) to 4.2 min (13 faces) on 16 vCPUs, summing to 6.4 min.", "r²SCAN relaxation in a fixed cell, 2 runs (cell with vacuum, 7 steps): 32 s (36 atoms, 10 k-points) and 51 s (27 atoms, 25 k-points) on 4 vCPUs.", "r²SCAN relaxation in a fixed cell, 4 runs (cell with vacuum): from 27 s (54 atoms, 21 k-points, 6 steps) to 59 s (81 atoms, 12 k-points, 9 steps) on 16 vCPUs (AMD EPYC), summing to 2.5 min.", "r²SCAN single point, 6 runs: from 9 s (9 atoms, 352 k-points) to 84 s (27 atoms, 64 k-points, cell with vacuum) on 4 vCPUs, summing to 3.2 min.", "r²SCAN single point, 6 runs: from 10 s (9 atoms, 380 k-points) to 47 s (81 atoms, 20 k-points, cell with vacuum) on 16 vCPUs (AMD EPYC), summing to 3.0 min.", "r²SCAN single point with band energies (54 atoms, 32 k-points, bands at 21 k-points, cell with vacuum): 40 s on 16 vCPUs (AMD EPYC).", "r²SCAN single point with band energies, 2 runs (9 atoms, bands at 1 k-point): 4 s (81 k-points) and 5 s (144 k-points) on 4 vCPUs.", "HSE06 single point with band energies (9 atoms, 144 k-points, bands at 1 k-point): 25 s on 16 vCPUs (Intel Xeon).", "HSE06 single point (36 atoms, 10 k-points, cell with vacuum): 4.6 min on 16 vCPUs (AMD EPYC).", "r²SCAN single point with band energies, 2 runs (cell with vacuum): 56 s (81 atoms, 20 k-points, bands at 17 k-points) and 57 s (36 atoms, 64 k-points, bands at 43 k-points) on 16 vCPUs (AMD EPYC).", "r²SCAN single point (54 atoms, 6 k-points, cell with vacuum): 15 s on 16 vCPUs (AMD EPYC).", "r²SCAN single point (27 atoms, 25 k-points, cell with vacuum): 31 s on 4 vCPUs (AMD EPYC).", "HSE06 single point, 2 runs (cell with vacuum): 49 s (27 atoms, 25 k-points) and 95 s (54 atoms, 6 k-points) on 16 vCPUs (AMD EPYC).", "Together these used 6.3 vCPU-hours.", "These runs were for 3 cuts of its faces together."]}}